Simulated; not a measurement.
{"formula": "Pm6CrSi2S14", "space_group": "P1", "property": "refractive index and optical absorption", "method": {"name": "r²SCAN by independent particles, moved to HSE06's gap, without excitons, local fields, phonons or spin–orbit coupling", "program": "our DFT code", "known_error": "We have no test on magnets or with 4f electrons held in the core, and in our tests on 54 other crystals with direct gaps over 1.2 eV, it missed the refractive index measured below the gap by 3% on average."}, "notes": ["HSE06 can open a false gap in a magnetic chalcogenide, pnictide or intermetallic compound of V, Cr, Fe, Co or Ni that is really a metal, or make a real gap far too wide: in one of our tests three times the measured one.", "The onsets share the error of HSE06's gap. In our tests on 44 magnetic insulators of 3d metals, HSE06 missed the measured gap, mostly an edge of absorption, by 0.7 eV on average, and was usually too wide.", "The remaining notes are on the crystal's structure and ground state.", "Pm is calculated as trivalent, with its 4f electrons held in the core, so their moment and levels are left out. Its PAW file is pslibrary's, regenerated with an added f projector that was set by agreement with VASP.", "r²SCAN can choose the wrong magnetic order, or give one to a crystal that really has none."], "caution": "Some of these results are doubtful; see the notes after them.", "structure": {"cell": {"a": 5.702, "b": 10.033, "c": 10.146, "alpha": 119.33, "beta": 90.39, "gamma": 90.04}, "sites": [["Pm", "1a", 0, 0, 0], ["Pm", "1a", 0.0006, 0.4114, 0.5132], ["Pm", "1a", 0.0037, 0.8878, 0.4069], ["Pm", "1a", 0.495, 0.1224, 0.7642], ["Pm", "1a", 0.4969, 0.6447, 0.8702], ["Pm", "1a", 0.4993, 0.5303, 0.2756], ["Cr", "1a", 0.7325, 0.7662, 0.6364], ["Si", "1a", 0.0821, 0.4348, 0.9702], ["Si", "1a", 0.5897, 0.0979, 0.3059], ["S", "1a", 0.2224, 0.1005, 0.3085], ["S", "1a", 0.2245, 0.3573, 0.7501], ["S", "1a", 0.227, 0.2868, 0.0443], ["S", "1a", 0.2274, 0.657, 0.1121], ["S", "1a", 0.4824, 0.9357, 0.8971], ["S", "1a", 0.5001, 0.8464, 0.4801], ["S", "1a", 0.5014, 0.5268, 0.5554], ["S", "1a", 0.7152, 0.4319, 0.9682], ["S", "1a", 0.7322, 0.2442, 0.2292], ["S", "1a", 0.732, 0.8759, 0.1645], ["S", "1a", 0.7334, 0.1759, 0.5262], ["S", "1a", 0.9643, 0.0047, 0.724], ["S", "1a", 0.965, 0.6829, 0.7925], ["S", "1a", 0.9827, 0.5977, 0.3792]], "relaxed_in": "r²SCAN", "starting_structure": "a guess, made by putting other elements into another crystal's structure, and relaxing or resizing it with learned potentials"}, "values": {"refractive_index_at_long_wavelengths": 2.5, "electronic_permittivity": 6.23, "refractive_index_at_589_nm": 2.66, "refractive_index_at_589_nm_by_polarisation": {"at 45° from a": 2.6, "at 25° from b": 2.66, "at 46° from a": 2.71}, "birefringence_at_long_wavelengths": 0.05, "birefringence_at_589_nm": 0.109, "abbe_number": null, "onset_of_direct_absorption_at_1_per_μm_eV": 1.63, "onset_above_band_gap_eV": 0.07, "onset_of_direct_absorption_at_10_per_μm_eV": 4.11, "direct_absorption_at_589_nm_per_μm": 0.87, "efficiency_of_an_ideal_solar_cell_0.5_μm_thick_by_direct_absorption_percent": 22.3}, "ground_state": {"method": "r²SCAN", "program": "our DFT code", "energy_above_hull_meV_per_atom": 0, "magnetic_order_without_4f_moments": "antiferromagnetic"}, "notes_on_the_results": {"notes": ["Every transition is moved up by 1.05 eV, which makes the least direct gap 1.61 eV, as in HSE06. The band gap in HSE06 is 1.55 eV, and without phonons nothing is absorbed between the two.", "The transition across r²SCAN's least direct gap is weak: its Kane energy 2|p|²/m is 0.04 eV, as a mean over polarisations. The first transition at that point whose mean Kane energy is 1 eV or more lies 2.62 eV higher.", "Some polarisation reaches 1 per μm at 1.61 eV, and at 2.15 eV all of them do, a spread of 0.54 eV. The first polarisation lies nearly perpendicular to the ab plane and the last at 25° from a, 73° apart. In between, the strongest absorption falls back to 1.4 per μm, at 2.08 eV.", "Up to 9 eV, the mean ε₂, smoothed by 0.1 eV, has peaks of 0.59 at 2.3 eV and 11 at 6.6 eV.", "Light of 589 nm lies above the direct gap, so the index there is the real part of a complex one, which we haven't tested and which can change fast with the wavelength. The mean index rises by 0.0565 from 656 to 486 nm, for an Abbe number of 29.4, which doesn't count, since the crystal absorbs at or near those wavelengths.", "Sunlight (AM1.5G) offers 27.2 mA/cm² above the band gap of 1.55 eV, of which a film 500 nm thick on a mirror, with no reflection at its front, absorbs 19.4 by direct transitions. With only the radiative loss of a perfect absorber with that gap, a film's efficiency would be 22.3%. That is as uncertain as the absorption near the edge.", "The shift exceeds the gap that it corrects, so the strength of the absorption near the edge is uncertain. Where that absorption is strong, the index is uncertain too, even at long wavelengths. In a magnet one shift for all transitions is crude, and those within an ion's own shell, which colour many such crystals, are missing. The 4f electrons of Pm are held in the core, so every transition from or to them is missing, and the real crystal can absorb light below these onsets.", "The remaining notes are on the crystal's structure and ground state.", "The crystal's relaxation began in space group P3 with 23 atoms in the primitive cell, and didn't keep that symmetry.", "Without a U, the gap in r²SCAN of a compound with moments on an open d shell can be several times too narrow."]}, "run_times": {"this_property": ["Our DFT code, HSE06 single point with band energies (46 atoms, 8 k-points, bands at 7 k-points, spin-polarised): 52 min on 32 vCPUs (Intel Xeon).", "Our DFT code, r²SCAN single point with independent-particle optics (46 atoms, 48 k-points, 431 bands, k·p interpolation between the k-points, spin-polarised): 12 min on 16 vCPUs (Intel Xeon).", "Our DFT code, r²SCAN single point with independent-particle optics (46 atoms, 48 k-points, 1 k-point for the optics, 135 empty bands, spin-polarised): 5.9 min on 16 vCPUs (Intel Xeon).", "Together these used 32 vCPU-hours."]}}